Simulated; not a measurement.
{"formula": "MgRhPdSb", "space_group": "F-43m", "property": "Bader charges", "method": {"name": "r²SCAN, with Bader's analysis of the density", "program": "our DFT code", "known_error": "In our tests on over 100 crystals, our DFT code's and VASP's mean charges of an element differed by 0.01 e in the median, and by about 0.3 e at most, in perchlorates, where our DFT code's match a calculation with all the electrons."}, "notes": ["A Bader charge is not an oxidation state: in a salt it's usually smaller, and in an alloy it also counts how the atoms share the space.", "Our own script averages the atoms' charges, and gives any maximum of the density on a bond between two like atoms of a non-metal or metalloid to those atoms.", "Electrons between the atoms, as in an electride, count as an atom's unless the density has a maximum there.", "The values leave out spin–orbit coupling."], "structure": {"cell": {"a": 6.395}, "sites": [["Mg", "4a", 0, 0, 0], ["Rh", "4c", 0.25, 0.25, 0.25], ["Pd", "4d", 0.75, 0.75, 0.75], ["Sb", "4b", 0.5, 0.5, 0.5]], "relaxed_in": "r²SCAN", "starting_structure": "a calculated one from the Alexandria database"}, "values": {"mean_charges_e": {"Mg": 1.62, "Rh": -1.01, "Pd": -0.77, "Sb": 0.15}, "mean_basin_volumes_Å3": {"Mg": 5.4, "Rh": 20.7, "Pd": 19.4, "Sb": 19.8}}, "ground_state": {"method": "r²SCAN", "program": "our DFT code", "energy_above_hull_meV_per_atom": 109, "magnetic_order": "none"}, "run_times": {"this_property": ["Our DFT code, r²SCAN single point with Bader charges (4 atoms, 15×15×15 k-mesh): 14 s on 4 vCPUs (AMD EPYC)."]}}